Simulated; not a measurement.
{"formula": "CaMg5S6", "space_group": "C2/m", "property": "band gap", "method": {"name": "HSE06, without phonons or spin–orbit coupling, but for the values that name the coupling", "program": "dft"}, "notes": ["HSE06's band edges were sought on its k-mesh, at points where the ground state's bands lie at or near their edges, and where its own levels pointed to a narrower gap. So a place that symmetry doesn't fix is usually taken from those bands, and is only rough.", "Coordinates of k are in the reciprocal axes of the conventional cell."], "values": {"band_gap_eV": 4.13, "gap_type": "indirect", "valence_top_at": "Γ", "conduction_bottom_at": "zone-boundary point k = (0.5, 0.5, −0.5)", "least_direct_gap_eV": 4.53, "least_direct_gap_at": "near k = (0, 0.9, 0)", "band_gap_with_spin_orbit_eV": 4.1}, "structure": {"cell": {"a": 6.482, "b": 11.235, "c": 6.477, "beta": 109.46}, "sites": [["Ca", "2a", 0, 0, 0], ["Mg", "2d", 0, 0.5, 0.5], ["Mg", "4g", 0, 0.3324, 0], ["Mg", "4h", 0, 0.1666, 0.5], ["S", "4i", 0.2592, 0, 0.7395], ["S", "8j", 0.2408, 0.3267, 0.7446]], "relaxed_in": "r²SCAN", "starting_structure": "a calculated one from the Alexandria database"}, "ground_state": {"method": "r²SCAN", "program": "dft", "energy_above_hull_meV_per_atom": 22, "band_gap_eV": 3.78, "magnetic_order": "none"}, "notes_on_the_results": {"notes": ["The gap with spin–orbit coupling is HSE06's, less the 0.03 eV that the coupling takes from the gap in r²SCAN on this structure."], "on_the_method": {"known_error": "In our tests on crystals other than halides to which it gave 4 to 6 eV, HSE06 missed 14 measured band gaps by 0.4 eV on average, nearly always too narrow, and 28 edges of absorption by as much, either way."}}, "run_times": {"this_property": ["HSE06 single point with band energies (12 atoms, 3×3×3 k-mesh, bands at 7 k-points): 17 s on 16 vCPUs (AMD EPYC).", "r²SCAN+SOC single point with band energies (12 atoms, 36 k-points, with a search for the band edges over many further k-points): 11 s on 16 vCPUs (AMD EPYC).", "Together these used 7.5 vCPU-minutes.", "Of these, the runs added for a study of the band edges with spin–orbit coupling (methods run: r²SCAN+SOC) used 2.9 vCPU-minutes.", "A calculation may also rest on runs that weren't added for it."]}}